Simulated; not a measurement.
{"formula": "BaBiO3", "space_group": "P2_1/c", "property": "refractive index and optical absorption", "method": {"name": "r²SCAN by independent particles, moved to HSE06's gap, without excitons, local fields, phonons or spin–orbit coupling", "program": "dft", "known_error": "In our tests on 54 crystals with direct gaps over 1.2 eV, it missed the refractive index measured below the gap by 3% on average, while Abbe numbers were about a quarter too high, and absorption near the edge was often only half the measured."}, "notes": ["Coordinates of k are in the reciprocal axes of the conventional cell."], "caution": "Some of these results are doubtful; see the notes after them.", "values": {"refractive_index_at_long_wavelengths": 2.71, "electronic_permittivity": 7.35, "refractive_index_at_589_nm": 1.91, "refractive_index_at_589_nm_by_polarisation": {"at 9° from a": 1.83, "along b": 2.0, "nearly perpendicular to the ab plane": 1.9}, "birefringence_at_long_wavelengths": 0.086, "birefringence_at_589_nm": 0.173, "abbe_number": null, "onset_of_direct_absorption_at_1_per_μm_eV": 1.79, "onset_above_band_gap_eV": 1.09, "onset_of_direct_absorption_at_10_per_μm_eV": 1.81, "direct_absorption_at_589_nm_per_μm": 56, "efficiency_of_an_ideal_solar_cell_0.5_μm_thick_by_direct_absorption_percent": 7.3}, "measured": ["Measured on BaBiO3 (C2/m): electronic permittivity 5.7.", "Measured on BaBiO3 (C2/m): electronic permittivity 7 (fit of reflectivity spectra)."], "structure": {"cell": {"a": 6.2, "b": 6.155, "c": 10.645, "beta": 125.31}, "sites": [["Ba", "4e", 0.243, 0.0103, 0.7491], ["Bi", "2a", 0, 0, 0], ["Bi", "2d", 0.5, 0, 0.5], ["O", "4e", 0.187, 0.2455, 0.461], ["O", "4e", 0.2127, 0.7295, 0.4616], ["O", "4e", 0.3102, 0.0071, 0.2395]], "relaxed_in": "r²SCAN", "starting_structure": "a measured one from the Crystallography Open Database"}, "ground_state": {"method": "r²SCAN", "program": "dft", "energy_above_hull_meV_per_atom": 0, "magnetic_order": "none"}, "notes_on_the_results": {"notes": ["Every transition is moved up by 0.50 eV, which makes the least direct gap 1.79 eV, as in HSE06. The band gap in HSE06 is 0.70 eV, and without phonons nothing is absorbed between the two.", "The transition across r²SCAN's least direct gap, at a point near k = (0.5, 0.17, 0), is allowed: its Kane energy 2|p|²/m is 2.5 eV, as a mean over polarisations. Another strong transition lies only 0.08 eV higher, and isn't counted.", "The polarisations' onsets lie close together: their spread, from where one reaches 1 per μm to where all do, is 0.04 eV.", "Up to 9 eV, the mean ε₂, smoothed, has peaks of 19 at 2.0 eV, 2.5 at 4.0 eV, 5.0 at 5.5 eV and 4.7 at 7.2 eV.", "Light of 589 nm lies above the direct gap, so the index there is the real part of a complex one, which we haven't tested and which can change fast with the wavelength. The mean index doesn't rise from 656 nm to 486, where it is 5.45 and 1.34, so it has no Abbe number.", "Sunlight (AM1.5G) offers 60.5 mA/cm² above the band gap of 0.70 eV, of which a film 500 nm thick on a mirror, with no reflection at its front, absorbs 19.9. With only the radiative loss of a perfect absorber with that gap, a film's efficiency would be 7.3%. That counts only direct absorption. With so indirect a gap a real film also absorbs with a phonon's help, as silicon does, and could be far more efficient.", "Spin–orbit coupling, which is left out, narrows the least direct gap by 0.08 eV, and may move the onsets by as much.", "The onsets share the error of HSE06's gap. In our tests on 27 semiconductors to which it gave under 1 eV, HSE06 missed the measured gap by 0.2 eV on average.", "The remaining notes are on the crystal's structure and ground state.", "In r²SCAN, a gap as narrow as this crystal's is often half the real one, or less."]}, "run_times": {"this_property": ["HSE06 single point with band energies (20 atoms, 48 k-points, bands at 7 k-points): 3.4 min on 16 vCPUs (AMD EPYC).", "r²SCAN single point with independent-particle optics, 2 runs (20 atoms, 96 k-points): 20 s (1 k-point for the optics, 47 empty bands) and 9.1 min (88 empty bands) on 16 vCPUs.", "Together these used 3.4 vCPU-hours."]}}